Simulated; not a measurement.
{"formula": "Hg3Ga2I2", "space_group": "P2/m", "property": "Bader charges", "method": {"name": "r²SCAN+rVV10, with Bader's analysis of the density", "program": "our DFT code", "known_error": "In our tests on over 100 crystals, our DFT code's and VASP's mean charges of an element differed by 0.01 e in the median, and by about 0.3 e at most, in perchlorates, where our DFT code's match a calculation with all the electrons."}, "notes": ["Sites are numbered by element in the order of the structure's list, and are given only where an element's atoms differ by 0.05 e or more.", "A Bader charge is not an oxidation state: in a salt it's usually smaller, and in an alloy it also counts how the atoms share the space.", "Our own script averages the atoms' charges, and gives any maximum of the density on a bond between two like atoms of a non-metal or metalloid to those atoms.", "Electrons between the atoms, as in an electride, count as an atom's unless the density has a maximum there.", "The values leave out spin–orbit coupling."], "caution": "The crystal's structure or ground state is in some doubt; see the notes after the results.", "values": {"mean_charges_e": {"Hg": -0.07, "Ga": 0.56, "I": -0.46}, "charges_of_unlike_sites_e": {"Hg1": -0.1, "Hg2": -0.05}, "mean_basin_volumes_Å3": {"Hg": 33.1, "Ga": 20.0, "I": 41.1}}, "structure": {"cell": {"a": 5.196, "b": 3.988, "c": 10.892, "beta": 101}, "sites": [["Hg", "1a", 0, 0, 0], ["Hg", "2m", 0.245, 0, 0.4363], ["Ga", "2m", -0.1025, 0, 0.2256], ["I", "2n", 0.4935, 0.5, 0.7909]], "relaxed_in": "r²SCAN+rVV10", "starting_structure": "a calculated one from the Alexandria database"}, "ground_state": {"method": "r²SCAN+rVV10", "program": "our DFT code", "energy_above_hull_meV_per_atom": 115, "magnetic_order": "none"}, "notes_on_the_results": {"notes": ["The remaining notes are on the crystal's structure and ground state.", "The crystal's relaxation moved far from the starting structure."]}, "run_times": {"this_property": ["Our DFT code, r²SCAN+rVV10 single point with Bader charges (7 atoms, 420 k-points): 19 s on 16 vCPUs (Intel Xeon)."]}}